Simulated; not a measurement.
{"formula": "ScPdSn4", "space_group": "I4/mcm", "property": "plasma frequency and Fermi velocity", "method": {"name": "r²SCAN", "program": "The DFT code and BoltzTraP2 26.3.1", "known_error": "In our tests on 28 metals, its plasma frequencies missed the measured ones by 13% in the median and were mostly too high, most of all in the magnets Fe and FeSn, at 1.7 and 2.6 times the measured."}, "notes": ["BoltzTraP2 interpolated the bands from 1221 irreducible k-points. The sums over the Fermi surface are at 300 K, without spin–orbit coupling. The plasma frequency is Drude's, unscreened. All electrons are taken to have one mean free path λ, which isn't calculated. Correlations that make electrons heavier are left out.", "The remaining notes are on the crystal's structure and ground state.", "r²SCAN puts grey tin, the reference for Sn, about 0.1 eV per atom too far below white tin, the metal (against the real difference in Mehl et al., arXiv:2010.07168). So a metal's formation energy can be about 0.1 eV too high for each Sn atom, as our fit to measured intermetallics also finds, with a wide scatter. That changes its energy above the hull only where elemental Sn is a competing phase."], "structure": {"cell": {"a": 6.507, "c": 13.215}, "sites": [["Sc", "4a", 0, 0, 0.25], ["Pd", "4c", 0, 0, 0], ["Sn", "16l", 0.1618, 0.6618, 0.1106]], "relaxed_in": "r²SCAN", "starting_structure": "a calculated one from the Alexandria database"}, "values": {"plasma_frequency_eV": 3.7, "rms_fermi_velocity_1e5_m_per_s": 5.57, "resistivity_times_mean_free_path_1e-16_ohm_m2": 21.9, "lowest_plasma_frequency_eV": 3.62, "highest_plasma_frequency_eV": 3.84, "resistivity_times_mean_free_path_along_best_axis_1e-16_ohm_m2": 21.7, "resistivity_times_mean_free_path_along_worst_axis_1e-16_ohm_m2": 22.4}, "ground_state": {"method": "r²SCAN", "program": "dft", "energy_above_hull_meV_per_atom": 102, "magnetic_order": "none"}, "notes_on_the_results": {"notes": ["The plasma frequency is 3.62 eV in the ab plane and 3.84 along c, with a root mean square of 3.70. On their own k-mesh, these sums have 0.39 states per eV and atom at the Fermi level.", "The resistivity times λ is 21.7 × 10⁻¹⁶ Ω m² in the ab plane and 22.4 along c, with a harmonic mean of 21.9."]}, "run_times": {"this_property": ["r²SCAN single point with band energies (12 atoms, 144 k-points, bands at 30 k-points): 41 s on 4 vCPUs (Intel Xeon).", "r²SCAN single point with band energies, 8 runs (12 atoms, 144 k-points): from 6 s (bands at 84 k-points) to 97 s (bands at 1,221 k-points) on 16 vCPUs, summing to 5.6 min.", "BoltzTraP2, band interpolation and Boltzmann transport, 5 runs (12 atoms): from 3 s (6 bands, 30 irreducible k-points) to 12 s (7 bands, 1,221 irreducible k-points) on 4 vCPUs (Intel Xeon), summing to 33 s.", "Together these used 95 vCPU-minutes."]}}